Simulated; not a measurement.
{"formula": "La2Pd4InGa3", "space_group": "P-4m2", "property": "optical response and colour of a metal", "method": {"name": "r²SCAN", "program": "dft", "known_error": "In our tests on 21 metals, its reflectance near 633 nm missed the measured one by 4 percentage points in the median, but by 19 to 28 in copper, TiN and AuAl₂, and in an earlier test by 38 in VN."}, "notes": ["The spectrum is that of independent particles, without local fields or spin–orbit coupling. The free electrons' damping isn't calculated, but taken as 0.1 eV. The transitions between bands are smeared by 0.1 eV, and their lifetimes, which would smooth peaks and dips, are left out.", "A reflectance is a flat surface's at normal incidence, and the colour is that of its mirror reflection in daylight. They and ε are means over polarisations. The film is free-standing and has that mean ε, and the sunlight is AM1.5G. The sphere is far smaller than the wavelength, and a value for a range is a mean over photon energy. The dip is the lowest clear local minimum from 390 to 750 nm, and its place is only rough.", "r²SCAN misplaces the f levels of La, so the transitions from or to them are unreliable.", "The lowest plasmon is taken as the first energy at which ε₁ rises through zero with an ε₂ under 2, or under 5 if that zero is sharp. The strongest peak of energy loss can lie far higher. Over 8 eV ε₁ often grazes zero, so the plasmon can be many eV wide, and another zero could have counted. Its energy hasn't been tested against measurement."], "structure": {"cell": {"a": 4.45, "c": 10.295}, "sites": [["La", "2g", 0, 0.5, 0.2424], ["Pd", "1a", 0, 0, 0], ["Pd", "1b", 0.5, 0.5, 0], ["Pd", "2g", 0, 0.5, 0.6425], ["In", "1c", 0.5, 0.5, 0.5], ["Ga", "1d", 0, 0, 0.5], ["Ga", "2g", 0, 0.5, 0.8831]], "relaxed_in": "r²SCAN", "starting_structure": "a calculated one from the Alexandria database"}, "values": {"unscreened_plasma_energy_of_free_electrons_eV": 4.45, "least_unscreened_plasma_energy_over_polarisations_eV": 3.23, "polarisation_of_plasmon_and_onset": "across c", "lowest_plasmon_eV": 12.1, "interband_onset_eV": null, "reflectance_percent": {"450 nm": 39, "550 nm": 60, "633 nm": 66, "650 nm": 66}, "permittivity_at_633_nm": {"ε1": -10, "ε2": 13}, "dip_in_reflectance": {"wavelength_nm": 420, "reflectance_percent": 36}, "interband_ε2": {"0.5 eV": 87, "0.75 eV": 56, "1 eV": 39, "1.25 eV": 23, "1.5 eV": 17, "2 eV": 12, "3 eV": 7.2, "5 eV": 6.4}, "plasmonic_quality_−ε1/ε2_at_633_nm": 0.75, "colour_CIELAB": {"L*": 82, "a*": -2, "b*": 19, "C*": 19}, "sunlight_absorbed_by_an_opaque_piece_percent": 34, "daylight_through_a_10_nm_film_percent": 39, "width_of_hyperbolic_range_eV": 0.0, "absorption_of_a_small_sphere_in_water_um2_per_um3": {"400 to 700 nm": 29, "700 to 1350 nm": 4.9}, "mean_interband_ε2_from_800_to_2500_nm": 41}, "ground_state": {"method": "r²SCAN", "program": "dft", "energy_above_hull_meV_per_atom": 12, "magnetic_order": "none"}, "notes_on_the_results": {"notes": ["The free electrons' plasma energy is 4.45 eV (4.9 across c and 3.2 along c). The plasmon is given for light polarised across c, where the crystal conducts best. That polarisation's ε₁ first rises through zero at 3.44 eV, but with an ε₂ of 7.0 that is too damped to count as a plasmon. The lowest zero that is sharp, or has little loss, is the plasmon at 12.10 eV.", "Up to 8 eV, the mean ε₂ of the transitions between bands has a local peak of 8.4 at 4.2 eV. For light polarised across c, the ε₂ of the transitions between bands is already over 1 at 0.3 eV, the lowest energy that is looked at, so no onset is given. A clear window, in which it stays under 1 just above the plasmon, is looked for only where the plasmon lies under 5 eV.", "Between 0.5 and 5 eV, a small sphere of it in water absorbs with its most prominent peak at 2.64 eV, where its cross-section for each volume is 44 μm² per μm³ and ε is −3.3 + 6.2i for the polarisation that absorbs most. By 5 eV that cross-section has risen further, to 71. The sphere's plasmon needs ε₁ near −3.5 and a small ε₂.", "From 2.72 eV to 3.43 eV, ε₁ is negative for one polarisation and positive for another, and that is the widest of several such stretches. But to count as hyperbolic it has to be larger in size than ε₂ in both, and no such range is 0.05 eV wide. Within that stretch it comes nearest at 2.82 eV, where ε is −1.5 + 6.4i across c and 1.5 + 6.4i along c."]}, "run_times": {"this_property": ["r²SCAN single point with independent-particle optics (10 atoms, 294 k-points, 147-point k-mesh for the optics, 181 bands, k·p interpolation between the k-points): 2.0 min on 4 vCPUs (AMD EPYC)."]}}